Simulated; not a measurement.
{"formula": "RhGa3", "space_group": "P4_2/mnm", "property": "vacancy", "of": {"defect": "Rh vacancy", "charge": 0}, "method": {"name": "r²SCAN supercell, relaxed in a fixed cell", "program": "dft", "known_error": "In 25 pure metals the vacancy's energy was 0.3 eV from the measured one on average and up to 1.1 eV off; no alloy or metallic compound was checked, and of magnetic compounds only two oxides, whose O vacancies were 0.3 and 0.9 eV too high."}, "notes": ["It is in a supercell of 64 atoms that repeats every 11.3 Å.", "In the compound the chemical potential of Rh is at most its element's, and wherever it is lower, the vacancy costs less by as much."], "values": {"formation_energy_with_its_atom_put_in_its_element_eV": 1.89, "the_same_with_no_atom_moved_eV": 3.24, "element_as": "fcc Rh (space group Fm-3m)", "change_of_net_moment_muB": 0.0}, "structure": {"cell": {"a": 6.482, "c": 6.58}, "sites": [["Rh", "4f", 0.1597, 0.1597, 0], ["Ga", "4c", 0, 0.5, 0], ["Ga", "8j", 0.357, 0.357, 0.2489]], "relaxed_in": "r²SCAN", "starting_structure": "a calculated one from the Materials Project"}, "ground_state": {"method": "r²SCAN", "program": "dft", "energy_above_hull_meV_per_atom": 16, "magnetic_order": "none"}, "notes_on_the_results": {"notes": ["Relaxing moves the nearest atoms: 8 Ga by 0.08 to 0.26 Å inwards. The only distance that shortens by 0.4 Å or more, to under 3.6 Å, is Ga–Ga, from 3.28 to 2.83 Å.", "A learned potential (PET-OMat) gave DFT its first guess, and found no other low minimum by pushing the atoms around this vacancy. From the undistorted crystal, DFT reached the same energy.", "The remaining notes are on the crystal's structure and ground state.", "Another structure of this formula, in space group Cmcm, lies 16 meV per atom below the crystal."]}, "run_times": {"this_property": ["The learned potential PET-OMat, relaxations of a supercell with a vacancy (63 atoms, 1 defect position): 81 s on 16 vCPUs (AMD EPYC).", "r²SCAN relaxation in a fixed cell, 3 runs (16 k-points): from 58 s (64 atoms, 6 steps) to 62 s (63 atoms, 9 steps) on 16 vCPUs (AMD EPYC), summing to 3.0 min.", "r²SCAN single point, 8 runs: from 13 s (16 atoms, 500 k-points) to 2.2 min (63 atoms, 5×5×5 k-mesh) on 16 vCPUs (AMD EPYC), summing to 9.3 min.", "r²SCAN single point (16 atoms, 64 k-points): 12 s on 4 vCPUs (AMD EPYC).", "Together these used 3.7 vCPU-hours.", "Its runs, timed or not, include those on the perfect crystal, but not any shared ones behind its element's energy."]}}